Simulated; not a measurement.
{"film": "amorphous HfAl₂O₅", "gas": "N₂", "method": "Plane-wave PAW DFT in VASP 6.6.1, at Γ, in fixed periodic cells with one neutral molecule or atom of the gas. The learned potential PET-MAD-S 1.6, with D3, proposed the sites and paths, and chose the optimiser's steps. Any structure here was then relaxed on r²SCAN+rVV10's own forces, with a cutoff of 400 eV and VASP's standard PAW datasets for most non-metals. Those settings also gave the vibrations, and leave multiple bonds such as N₂'s about 1% too long. Energies are single points at those structures, with more accurate datasets and a cutoff of 600 eV, in r²SCAN+rVV10, rev-vdW-DF2, PBE0-D3(BJ) and r²SCAN. The last lacks long-range dispersion, and any of them may prefer another site or path than the first's. Spin is assumed to be absent. Energies have no zero-point or thermal term, unless they say so.", "cells": "The film is modelled by 6 periodic cells, with no surface, which were chosen from 8 for a low energy and a wide gap. First the learned potential PET-MAD-S 1.6 quenched them from the melt at a median of about 70 K/ps, with springs to keep hot anions from pairing. r²SCAN, in an earlier build of our DFT code, then aged each by keeping whichever of over 100 local disturbances lowered it, and r²SCAN+rVV10 relaxed it to zero stress. This case tried 5 of them, with their atoms relaxed again in VASP.", "check_against_measurements": "This case has no verdict of its own. r²SCAN+rVV10's medians, with zero-point energy, were compared with measurements by marks that were set beforehand. For He, Ne, H₂, O₂, Ar and N₂ in plain, melt-quenched amorphous SiO₂ they're 0.07 eV from silica glass's heats of solution on average, and five bind too strongly. That passes the mark of 0.1 eV, but is 64% of their mean size, so it shows little more than that they're small. SiO₂ of ordinary density that was built by bond switching does the same.", "known_errors": "These are in r²SCAN+rVV10, with percentages of the values' mean size. A case's cells scatter by 0.12 eV (33%) on average, as a standard deviation, so a median of five is itself rough. In cells of 22 films, nearly all of light elements, eight k-points, relaxing at the final settings, or single points in a second code (our DFT code) each moved the value by at most 0.006 eV (under 2%) on average, as did eight copies of the cell with one molecule, in the learned potential. A harder search from another seed found a site more than 0.05 eV lower in 1 of 30 cells, by 0.38 eV (57% of that one).", "film_alone": {"atoms_in_a_cell": {"Al": 28, "Hf": 14, "O": 70}, "density_g_per_cm3": 5.81, "median_gap_at_Γ_eV": {"r²SCAN+rVV10": 4.54, "rev-vdW-DF2": 3.98, "PBE0-D3(BJ)": 6.43, "r²SCAN": 4.63}}, "definitions": "A cell's energy of solution is that of moving one molecule or atom from the vacuum to the lowest site found in that cell, and is negative where it binds. The gas has to stay whole, with no new covalent bond, though it may bind to a metal's ion, and H₂O, NH₃, HF and H₂ to any cation. The potential relaxed it from dozens of starts in each cell, and r²SCAN+rVV10 from the lowest few of those. A real film also has rare sites that cells so small lack, which could hold the first of a gas more tightly. The gas's vibrations are harmonic, with the film held. One whose force constant is negative or under 0.05 eV/Å² is listed as soft, and is raised to that wherever it's used. The film's strain energy is that of its atoms as they stand, with the gas taken away, minus the relaxed film's. Two of the film's atoms count as bonded up to 0.33 Å beyond their covalent radii's sum, but not a metal to a metal, Si or Ge, nor two cations that only share an edge. A bond is listed as broken or made only if their distance also changes by more than 0.5 Å.", "cells_with_a_value": 5, "doubts": ["Some of these results are doubtful; see the notes after them."], "free_gas_in_r²SCAN+rVV10": {"bonds_Å": [1.111], "wavenumbers_per_cm": [2500]}, "median_energy_of_solution_eV": {"r²SCAN+rVV10": 0.81, "rev-vdW-DF2": 0.93, "PBE0-D3(BJ)": 0.97, "r²SCAN": 1.2}, "methods_with_dispersion_agree": {"on_the_sign": true, "spread_eV": 0.16, "as_a_percent_of_r²SCAN+rVV10's": 20}, "r²SCAN+rVV10's_median_with_the_gas's_zero-point_energy_eV": 0.88, "by_cell": {"cell 1": {"energy_above_the_free_gas_eV": {"r²SCAN+rVV10": 1.74, "rev-vdW-DF2": 1.9, "PBE0-D3(BJ)": 2.0, "r²SCAN": 2.13}, "r²SCAN+rVV10": {"zero-point_energy_above_the_free_gas's_eV": 0.08, "gas's_wavenumbers_per_cm": [190, 240, 270, 330, 360, 2470], "gas's_bonds_Å": [1.111], "nearest_contacts_Å": "N···Hf 2.30, N···O 2.43, N···Hf 2.48, N···O 2.49, N···O 2.53, N···O 2.62", "gas's_Bader_charge": -0.13, "from_its_centre_to_the_untouched_film's_nearest_atom_Å": 0.73, "film's_largest_move_Å": "O 1.94", "film's_strain_energy_eV": 1.2, "film's_bonds_changed": {"broken": {"Al–O": 3, "Hf–O": 1}, "made": {"Al–O": 3, "Hf–O": 4}}, "gas's_atoms_from_its_centre_Å": "N 0.02 0.52 -0.20; N -0.02 -0.52 0.20", "film's_atoms_within_4_Å_of_that_centre": "O -2.11 0.97 1.25; O 0.42 -0.12 -2.61; O 2.40 1.22 0.02; O -0.19 -1.20 2.53; Hf -1.05 -1.56 -2.10; Hf 0.40 -2.61 1.04; Hf 1.38 1.71 -1.90; O 2.24 -1.81 0.51; O 0.68 -2.57 -1.29; O 0.69 1.46 2.48; O -2.60 -0.60 -1.46; O -0.32 3.00 0.68; O -1.44 -2.74 -0.14; Al -1.01 2.07 2.12; O -0.54 2.44 -1.97; Al 0.79 -0.06 3.44; Hf 1.76 2.85 1.10; Al -1.48 3.35 -0.85; Al -2.65 -0.10 2.70; Al 3.89 0.28 0.04; O -2.72 -1.88 2.25"}}, "cell 2": {"energy_above_the_free_gas_eV": {"r²SCAN+rVV10": 0.81, "rev-vdW-DF2": 0.89, "PBE0-D3(BJ)": 0.97, "r²SCAN": 1.2}, "r²SCAN+rVV10": {"zero-point_energy_above_the_free_gas's_eV": 0.08, "gas's_wavenumbers_per_cm": [160, 210, 240, 310, 360, 2470], "gas's_bonds_Å": [1.113], "nearest_contacts_Å": "N···Hf 2.36, N···O 2.43, N···O 2.53, N···O 2.64, N···O 2.67, N···O 2.71", "gas's_Bader_charge": -0.1, "from_its_centre_to_the_untouched_film's_nearest_atom_Å": 0.98, "film's_largest_move_Å": "O 2.83", "film's_strain_energy_eV": 0.7, "part_of_that_which_stays_once_the_film_is_relaxed_without_the_gas_eV": 0.43, "film's_bonds_changed": {"broken": {"Al–O": 3, "Hf–O": 3}, "made": {"Al–O": 5, "Hf–O": 3}}, "gas's_atoms_from_its_centre_Å": "N -0.46 0.06 -0.31; N 0.46 -0.06 0.31", "film's_atoms_within_4_Å_of_that_centre": "O 0.30 -0.65 -2.51; O 0.43 0.03 2.84; Hf -1.64 0.18 -2.35; O -1.90 -0.64 2.06; O 2.00 -2.13 -0.27; O -2.51 1.45 0.70; O 2.67 0.51 -1.22; Hf -1.23 1.24 2.49; O 2.13 1.78 1.40; O -0.53 2.88 1.27; O 0.33 -2.68 1.80; O -1.22 2.24 -2.04; Al 2.11 0.39 2.46; O -1.03 -2.94 -1.12; Hf 0.78 -2.74 -1.84; Al -0.53 -1.60 2.99; Al 2.83 1.99 -0.27; O -3.15 -0.77 -1.21; Al 1.91 0.24 -2.99; Al 3.25 -1.16 -1.06; Al 2.16 -2.68 1.45; O 3.02 -1.05 1.94; Al -2.15 3.15 0.58; O 1.78 3.44 -0.47; Al 1.20 3.56 1.36"}}, "cell 3": {"energy_above_the_free_gas_eV": {"r²SCAN+rVV10": 1.77, "rev-vdW-DF2": 1.95, "PBE0-D3(BJ)": 1.85, "r²SCAN": 2.15}, "r²SCAN+rVV10": {"zero-point_energy_above_the_free_gas's_eV": 0.09, "gas's_wavenumbers_per_cm": [160, 260, 330, 370, 390, 2520], "gas's_bonds_Å": [1.107], "nearest_contacts_Å": "N···Al 2.20, N···Hf 2.24, N···O 2.28, N···O 2.44, N···O 2.48, N···O 2.48", "gas's_Bader_charge": -0.18, "from_its_centre_to_the_untouched_film's_nearest_atom_Å": 2.13, "film's_largest_move_Å": "O 0.51", "film's_strain_energy_eV": 0.65, "film's_bonds_changed": {"broken": {"Al–O": 1}}, "gas's_atoms_from_its_centre_Å": "N 0.30 0.45 -0.12; N -0.30 -0.45 0.12", "film's_atoms_within_4_Å_of_that_centre": "O -1.44 0.82 1.92; O -0.68 -1.81 -1.67; O 1.25 -1.14 2.06; Al -1.89 -1.90 -0.35; Hf 1.16 2.52 -0.11; O 2.56 0.99 0.64; O 2.22 -1.66 -0.55; O 1.62 -0.08 -2.37; O 0.34 2.13 -1.94; O -0.95 2.77 -0.02; O -2.85 -0.41 -0.61; Al 1.11 -1.83 -2.11; O -1.74 -2.01 1.54; Al -0.37 -1.63 2.63; O 0.82 2.37 1.92; Al -1.45 2.38 -1.69; Al -0.10 1.17 3.04; Hf -3.03 1.04 0.88; Al 2.31 -2.29 1.13; Al 2.67 0.18 2.22; Hf 3.36 0.09 -1.26; Al 0.82 1.17 -3.39; O -1.95 1.24 -2.96; O 3.01 2.29 -1.16; O 1.01 -3.60 1.31; O -3.24 2.07 -0.99"}}, "cell 4": {"energy_above_the_free_gas_eV": {"r²SCAN+rVV10": 0.65, "rev-vdW-DF2": 0.9, "PBE0-D3(BJ)": 0.82, "r²SCAN": 1.01}, "r²SCAN+rVV10": {"zero-point_energy_above_the_free_gas's_eV": 0.08, "gas's_wavenumbers_per_cm": [190, 230, 280, 320, 400, 2430], "gas's_bonds_Å": [1.115], "nearest_contacts_Å": "N···Al 2.02, N···O 2.45, N···O 2.47, N···Hf 2.53, N···O 2.53, N···O 2.54", "gas's_Bader_charge": -0.18, "from_its_centre_to_the_untouched_film's_nearest_atom_Å": 0.67, "film's_largest_move_Å": "O 2.80", "film's_strain_energy_eV": 0.49, "part_of_that_which_stays_once_the_film_is_relaxed_without_the_gas_eV": 0.14, "film's_bonds_changed": {"broken": {"Al–O": 2, "Hf–O": 1}, "made": {"Al–O": 2, "Hf–O": 2}}, "gas's_atoms_from_its_centre_Å": "N 0.41 0.32 -0.20; N -0.41 -0.32 0.20", "film's_atoms_within_4_Å_of_that_centre": "Al 1.56 1.93 -0.61; O 2.31 -0.73 0.95; O 0.40 -2.37 -1.05; O 0.69 0.48 2.60; O -0.19 2.72 -0.33; Hf -2.03 1.88 -0.62; Al 2.01 -1.98 -0.32; O -2.90 0.10 -0.06; O -1.81 0.74 2.33; O 2.26 -0.95 -1.82; Hf -2.38 -1.13 1.56; O -0.64 -1.78 2.50; O -2.11 0.68 -2.40; Al 0.78 -1.73 -2.68; O -1.88 -2.75 0.31; O 1.86 2.50 1.24; O 1.76 1.69 -2.38; Hf 1.43 -1.51 2.72; O 0.22 -0.23 -3.42; O 3.34 1.31 -0.42; O 1.59 -3.04 1.15; Al -0.51 1.41 3.48; Al -0.54 -3.80 -0.48; Al 3.92 -0.05 0.73"}}, "cell 5": {"energy_above_the_free_gas_eV": {"r²SCAN+rVV10": 0.74, "rev-vdW-DF2": 0.93, "PBE0-D3(BJ)": 0.83, "r²SCAN": 1.1}, "r²SCAN+rVV10": {"zero-point_energy_above_the_free_gas's_eV": 0.07, "gas's_wavenumbers_per_cm": [150, 220, 250, 290, 340, 2460], "gas's_bonds_Å": [1.113], "nearest_contacts_Å": "N···O 2.40, N···Hf 2.49, N···O 2.53, N···O 2.61, N···O 2.65, N···O 2.67", "gas's_Bader_charge": -0.1, "from_its_centre_to_the_untouched_film's_nearest_atom_Å": 2.12, "film's_largest_move_Å": "O 0.50", "film's_strain_energy_eV": 0.45, "film's_bonds_changed": "none", "gas's_atoms_from_its_centre_Å": "N 0.36 0.04 0.42; N -0.36 -0.04 -0.42", "film's_atoms_within_4_Å_of_that_centre": "O 1.42 2.18 0.22; O -2.38 1.05 0.65; O 2.09 -1.33 -1.04; O 0.68 -2.29 1.54; Hf 1.67 1.49 1.96; O -1.96 -2.24 0.26; O -0.51 -1.91 -2.32; O 1.25 1.37 -2.42; Al -2.86 -0.76 0.76; O -0.28 1.81 2.55; Al 1.88 -2.55 0.17; Al -1.90 1.15 2.39; O -2.13 -0.59 2.41; O -1.04 2.55 -1.76; Al -2.40 2.19 -0.71; Hf 1.40 -1.38 -2.82; Al -0.95 -2.92 1.59; O 1.40 -0.13 3.37; Hf 0.88 3.37 -1.19; O 3.44 0.54 1.73; O 0.71 -3.79 -0.69"}}}, "notes_on_the_results": {"doubts": ["The gas broke up or bonded to the film in 35 of the learned potential's 1170 relaxations to a site. Those runs are left out. Many starts force it into tight places, so that share isn't a likelihood. Such a reaction could hold it more tightly, or carry it through in another form.", "At cell 1's lowest site, the film has settled 0.05 eV below its first form, even with the gas taken out, so that energy counts from the settled film."]}, "run_times": ["r²SCAN+rVV10 relaxation and vibrations of the free gas, in VASP (2 atoms): 443 s on 16 vCPUs (Intel Xeon).", "single points in r²SCAN+rVV10, then rev-vdW-DF2, then r²SCAN, then PBE0-D3(BJ), in VASP, 17 runs (2 to 114 atoms): 156 to 3,462 s each on 16 vCPUs (AMD EPYC, Intel Xeon).", "r²SCAN+rVV10 relaxation of the film alone, in VASP, 15 runs (112 atoms): 220 to 840 s each on 16 vCPUs (AMD EPYC, Intel Xeon).", "the search for sites and paths with the learned potential PET-MAD-S 1.6, 5 runs (114 atoms): 4,259 to 12,909 s each on 16 vCPUs (AMD EPYC, Intel Xeon).", "r²SCAN+rVV10 relaxation of the gas at a site, in VASP, 11 runs (114 atoms): 235 to 439 s each on 16 vCPUs (AMD EPYC, Intel Xeon).", "r²SCAN+rVV10 search for the saddle at a top, in VASP, 18 runs (114 atoms): 418 to 2,029 s each on 16 vCPUs (AMD EPYC, Intel Xeon).", "r²SCAN+rVV10 relaxations from both sides of the highest top, in VASP, 5 runs (114 atoms): 836 to 2,545 s each on 16 vCPUs (AMD EPYC, Intel Xeon).", "single points in r²SCAN+rVV10, in VASP, 10 runs (112 atoms): 251 to 416 s each on 16 vCPUs (AMD EPYC, Intel Xeon).", "r²SCAN+rVV10 vibrations of the gas in the held film, in VASP, 10 runs (114 atoms): 681 to 1,082 s each on 16 vCPUs (AMD EPYC, Intel Xeon)."]}